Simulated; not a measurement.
{"formula": "Y5Ru2In", "space_group": "I4/mcm", "property": "Bader charges", "method": {"name": "r²SCAN, with Bader's analysis of the density", "program": "our DFT code", "known_error": "In our tests on over 100 crystals, our DFT code's and VASP's mean charges of an element differed by 0.01 e in the median, and by about 0.3 e at most, in perchlorates, where our DFT code's match a calculation with all the electrons."}, "notes": ["A Bader charge is not an oxidation state: in a salt it's usually smaller, and in an alloy it also counts how the atoms share the space.", "Our own script averages the atoms' charges, and gives any maximum of the density on a bond between two like atoms of a non-metal or metalloid to those atoms.", "Electrons between the atoms, as in an electride, count as an atom's unless the density has a maximum there."], "caution": "The crystal's structure or ground state is in some doubt; see the notes after the results.", "structure": {"cell": {"a": 7.704, "c": 13.772}, "sites": [["Y", "4c", 0, 0, 0], ["Y", "16l", 0.1615, 0.6615, 0.1321], ["Ru", "8h", 0.3604, 0.8604, 0], ["In", "4a", 0, 0, 0.25]], "relaxed_in": "r²SCAN", "starting_structure": "a calculated one from the Alexandria database"}, "values": {"mean_charges_e": {"Y": 1.38, "Ru": -2.35, "In": -2.21}, "mean_basin_volumes_Å3": {"Y": 19.0, "Ru": 32.2, "In": 44.7}}, "ground_state": {"method": "r²SCAN", "program": "our DFT code", "energy_above_hull_meV_per_atom": 2, "magnetic_order": "ferromagnetic", "kind_of_order_is_decided_in_this_method": false}, "notes_on_the_results": {"notes": ["The remaining notes are on the crystal's structure and ground state.", "DFT often gives a metal weak moments that the real one lacks, so this one's may not be real."]}, "run_times": {"this_property": ["Our DFT code, r²SCAN single point with Bader charges (16 atoms, 245 k-points, spin-polarised): 50 s on 16 vCPUs (AMD EPYC)."]}}